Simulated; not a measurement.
{"material": "amorphous Zr₀.₇Nb₀.₃O₂.₁₅ on 4H-SiC", "family": "amorphous insulators on GaN and silicon carbide", "design": {"channel": "4H-SiC", "host": "Zr", "guest": "Nb", "share": 0.3, "nitrogen": 0}, "what": "one periodic stack of amorphous Zr₀.₇Nb₀.₃O₂.₁₅ and 4H-SiC(0001), with two interfaces", "formula": "Nb8Zr19C120H24O70Si120", "method": "Quenched from the melt with the learned potential PET-MAD, and partly relaxed in r²SCAN with the channel's inner planes held. The barriers use this stack's line-up, HSE06 edges for the channel, and dielectric-dependent PBE0 edges for the vibrating glass. The channel is two mirrored halves, whose backs are capped with hydrogen and face each other across a gap.", "check_against_measurements": {"summary": "Barriers for holes were compared with 18 photoemission values from three groups, mostly of simple oxides on GaN. A change of insulator within one group's values was 0.63 eV off, against 1.03 eV for predicting no change, but among the metal oxides alone it was hardly better than predicting no change. Barriers for electrons failed the same check (1.6 eV off, no better than no change), and oxynitrides, the interface's own dipole and the other properties are unchecked.", "properties": {"barrier for holes": {"bar": "missed, with an error in a change of 0.63 eV, where 0.5 was allowed and predicting no change gives 1.03", "least_change_taken_as_resolved": "0.65 eV"}}, "failed": {"barrier for electrons": "an error in a change of 1.63 eV, against a bar of 0.50 and 1.60 for predicting no change"}}, "known_limit": "Against 12 measured cases on GaN and SiC, ten of this method's conduction edges were within about 0.8 eV, as often high as low. MgO's was about 3 eV too low, and that of an oxide of Al and Ti 1.5 eV too high. So a change in the barrier for electrons between insulators was no better than predicting none.", "caveats": ["By our own rule, a cell is partly crystallised if its cations' strongest Bragg peak is over half a perfect crystal's. Glassy ones have 0.15 to 0.4 of it, and some lie between.", "The hybrid's gaps of these glasses can miss those of real films by about 2 eV either way. Silica's is 9.9 eV against a measured 8.9 (Afanas'ev and Stesmans, 2000), and MgO's barriers on GaN are 2.3 eV for holes and 0.1 for electrons, against a measured 1.2 and 2.8 (Supardan and colleagues, 2019)."], "quench_ps": 13.8, "partly_crystallised": false, "strongest_bragg_peak_of_the_cations": 0.306, "barriers_ev": {"electrons": -0.114, "holes": 2.03}, "r2scan_gap_at_one_k_point_ev": 1.692, "largest_force_left_ev_angstrom": 0.271, "structure_from_learned_potential": {"lattice_angstrom": [[9.228, 5.328, 0.0], [-9.228, 5.328, 0.0], [0.0, 0.0, 43.403]], "sites_fractional": [["Si", 0.0035, 0.4987, 0.6327], ["Si", 0.1643, 0.8312, 0.6317], ["Si", 0.0022, 0.0041, 0.6287], ["Si", 0.171, 0.3358, 0.6323], ["Si", 0.335, 0.6712, 0.6308], ["Si", 0.3327, 0.1648, 0.6316], ["Si", 0.5025, 0.5039, 0.6327], ["Si", 0.6713, 0.8367, 0.6325], ["Si", 0.5003, 0.0016, 0.6323], ["Si", 0.6694, 0.3349, 0.6328], ["Si", 0.8328, 0.6674, 0.6329], ["Si", 0.8354, 0.1684, 0.6314], ["C", 0.1655, 0.6664, 0.6171], ["C", 0.3325, 0.9985, 0.6171], ["C", 0.1709, 0.1705, 0.6165], ["C", 0.336, 0.5028, 0.6173], ["C", 0.5035, 0.8369, 0.6178], ["C", 0.5016, 0.3339, 0.6185], ["C", 0.6681, 0.6686, 0.6174], ["C", 0.8346, 0.0029, 0.6162], ["C", 0.668, 0.1688, 0.6177], ["C", 0.8358, 0.5005, 0.6185], ["C", 0.999, 0.8334, 0.617], ["C", 0.0029, 0.3337, 0.6172], ["Si", 0.166, 0.6664, 0.5736], ["Si", 0.3331, 0.9995, 0.5736], ["Si", 0.1678, 0.1679, 0.5732], ["Si", 0.3339, 0.5004, 0.5738], ["Si", 0.5008, 0.834, 0.5739], ["Si", 0.5004, 0.3335, 0.5741], ["Si", 0.6668, 0.6671, 0.5739], ["Si", 0.8331, 0.0004, 0.5731], ["Si", 0.6668, 0.1672, 0.5738], ["Si", 0.8336, 0.4999, 0.5742], ["Si", 0.9994, 0.8327, 0.5735], ["Si", 0.0006, 0.3335, 0.5737], ["C", 0.1667, 0.5, 0.559], ["C", 0.3333, 0.8333, 0.559], ["C", 0.1667, 1.0, 0.559], ["C", 0.3333, 0.3333, 0.559], ["C", 0.5, 0.6667, 0.559], ["C", 0.5, 0.1667, 0.559], ["C", 0.6667, 0.5, 0.559], ["C", 0.8333, 0.8333, 0.559], ["C", 0.6667, 1.0, 0.559], ["C", 0.8333, 0.3333, 0.559], ["C", 0.0, 0.6667, 0.559], ["C", 0.0, 0.1667, 0.559], ["Si", 0.1667, 0.5, 0.5154], ["Si", 0.3333, 0.8333, 0.5154], ["Si", 0.1667, 1.0, 0.5154], ["Si", 0.3333, 0.3333, 0.5154], ["Si", 0.5, 0.6667, 0.5154], ["Si", 0.5, 0.1667, 0.5154], ["Si", 0.6667, 0.5, 0.5154], ["Si", 0.8333, 0.8333, 0.5154], ["Si", 0.6667, 1.0, 0.5154], ["Si", 0.8333, 0.3333, 0.5154], ["Si", 0.0, 0.6667, 0.5154], ["Si", 0.0, 0.1667, 0.5154], ["C", 0.1667, 0.6667, 0.5008], ["C", 0.3333, 0.0, 0.5008], ["C", 0.1667, 0.1667, 0.5008], ["C", 0.3333, 0.5, 0.5008], ["C", 0.5, 0.8333, 0.5008], ["C", 0.5, 0.3333, 0.5008], ["C", 0.6667, 0.6667, 0.5008], ["C", 0.8333, 0.0, 0.5008], ["C", 0.6667, 0.1667, 0.5008], ["C", 0.8333, 0.5, 0.5008], ["C", 0.0, 0.8333, 0.5008], ["C", 0.0, 0.3333, 0.5008], ["Si", 0.1667, 0.6667, 0.4573], ["Si", 0.3333, 0.0, 0.4573], ["Si", 0.1667, 0.1667, 0.4573], ["Si", 0.3333, 0.5, 0.4573], ["Si", 0.5, 0.8333, 0.4573], ["Si", 0.5, 0.3333, 0.4573], ["Si", 0.6667, 0.6667, 0.4573], ["Si", 0.8333, 0.0, 0.4573], ["Si", 0.6667, 0.1667, 0.4573], ["Si", 0.8333, 0.5, 0.4573], ["Si", 0.0, 0.8333, 0.4573], ["Si", 0.0, 0.3333, 0.4573], ["C", 1.0, 0.5, 0.443], ["C", 0.1667, 0.8333, 0.443], ["C", 0.0, 0.0, 0.443], ["C", 0.1667, 0.3333, 0.443], ["C", 0.3333, 0.6667, 0.443], ["C", 0.3333, 0.1667, 0.443], ["C", 0.5, 0.5, 0.443], ["C", 0.6667, 0.8333, 0.443], ["C", 0.5, 1.0, 0.443], ["C", 0.6667, 0.3333, 0.443], ["C", 0.8333, 0.6667, 0.443], ["C", 0.8333, 0.1667, 0.443], ["Si", 1.0, 0.5, 0.3993], ["Si", 0.1667, 0.8333, 0.3993], ["Si", 0.0, 0.0, 0.3993], ["Si", 0.1667, 0.3333, 0.3993], ["Si", 0.3333, 0.6667, 0.3993], ["Si", 0.3333, 0.1667, 0.3993], ["Si", 0.5, 0.5, 0.3993], ["Si", 0.6667, 0.8333, 0.3993], ["Si", 0.5, 1.0, 0.3993], ["Si", 0.6667, 0.3333, 0.3993], ["Si", 0.8333, 0.6667, 0.3993], ["Si", 0.8333, 0.1667, 0.3993], ["C", 0.1667, 0.6667, 0.3848], ["C", 0.3333, 0.0, 0.3848], ["C", 0.1667, 0.1667, 0.3848], ["C", 0.3333, 0.5, 0.3848], ["C", 0.5, 0.8333, 0.3848], ["C", 0.5, 0.3333, 0.3848], ["C", 0.6667, 0.6667, 0.3848], ["C", 0.8333, 0.0, 0.3848], ["C", 0.6667, 0.1667, 0.3848], ["C", 0.8333, 0.5, 0.3848], ["C", 0.0, 0.8333, 0.3848], ["C", 0.0, 0.3333, 0.3848], ["H", 0.1667, 0.6667, 0.3602], ["H", 0.3333, 0.0, 0.3602], ["H", 0.1667, 0.1667, 0.3602], ["H", 0.3333, 0.5, 0.3602], ["H", 0.5, 0.8333, 0.3602], ["H", 0.5, 0.3333, 0.3602], ["H", 0.6667, 0.6667, 0.3602], ["H", 0.8333, 0.0, 0.3602], ["H", 0.6667, 0.1667, 0.3602], ["H", 0.8333, 0.5, 0.3602], ["H", 0.0, 0.8333, 0.3602], ["H", 0.0, 0.3333, 0.3602], ["Si", 0.9995, 0.5017, 0.0008], ["Si", 0.1671, 0.8321, 0.0006], ["Si", 0.9975, 0.0025, 0.0005], ["Si", 0.1664, 0.3335, 0.9998], ["Si", 0.329, 0.6649, 0.0008], ["Si", 0.3345, 0.169, 0.9999], ["Si", 0.4964, 0.5044, 0.9986], ["Si", 0.6669, 0.8369, 0.0001], ["Si", 0.4987, 0.0022, 0.0005], ["Si", 0.6684, 0.3327, 0.9991], ["Si", 0.8331, 0.6685, 0.9983], ["Si", 0.8311, 0.1664, 0.0012], ["C", 0.165, 0.666, 0.0156], ["C", 0.3322, 0.0014, 0.0146], ["C", 0.1667, 0.1669, 0.0143], ["C", 0.3313, 0.5003, 0.015], ["C", 0.498, 0.8337, 0.014], ["C", 0.5019, 0.3377, 0.0132], ["C", 0.6658, 0.6684, 0.0133], ["C", 0.8316, 0.0008, 0.0154], ["C", 0.6655, 0.1669, 0.0152], ["C", 0.8321, 0.5014, 0.0139], ["C", 0.9996, 0.8348, 0.0135], ["C", 0.9991, 0.3337, 0.0143], ["Si", 0.1663, 0.6663, 0.0585], ["Si", 0.3331, 0.0004, 0.058], ["Si", 0.1669, 0.1667, 0.0579], ["Si", 0.333, 0.4999, 0.058], ["Si", 0.4998, 0.8334, 0.0578], ["Si", 0.5006, 0.3345, 0.0573], ["Si", 0.6664, 0.6666, 0.0573], ["Si", 0.8328, 1.0, 0.0584], ["Si", 0.6664, 0.1668, 0.0582], ["Si", 0.8328, 0.5003, 0.0576], ["Si", 0.9998, 0.8335, 0.0576], ["Si", 0.0001, 0.3335, 0.0579], ["C", 0.1667, 0.5, 0.0724], ["C", 0.3333, 0.8333, 0.0724], ["C", 0.1667, 1.0, 0.0724], ["C", 0.3333, 0.3333, 0.0724], ["C", 0.5, 0.6667, 0.0724], ["C", 0.5, 0.1667, 0.0724], ["C", 0.6667, 0.5, 0.0724], ["C", 0.8333, 0.8333, 0.0724], ["C", 0.6667, 1.0, 0.0724], ["C", 0.8333, 0.3333, 0.0724], ["C", 0.0, 0.6667, 0.0724], ["C", 0.0, 0.1667, 0.0724], ["Si", 0.1667, 0.5, 0.116], ["Si", 0.3333, 0.8333, 0.116], ["Si", 0.1667, 1.0, 0.116], ["Si", 0.3333, 0.3333, 0.116], ["Si", 0.5, 0.6667, 0.116], ["Si", 0.5, 0.1667, 0.116], ["Si", 0.6667, 0.5, 0.116], ["Si", 0.8333, 0.8333, 0.116], ["Si", 0.6667, 1.0, 0.116], ["Si", 0.8333, 0.3333, 0.116], ["Si", 0.0, 0.6667, 0.116], ["Si", 0.0, 0.1667, 0.116], ["C", 0.1667, 0.6667, 0.1306], ["C", 0.3333, 0.0, 0.1306], ["C", 0.1667, 0.1667, 0.1306], ["C", 0.3333, 0.5, 0.1306], ["C", 0.5, 0.8333, 0.1306], ["C", 0.5, 0.3333, 0.1306], ["C", 0.6667, 0.6667, 0.1306], ["C", 0.8333, 0.0, 0.1306], ["C", 0.6667, 0.1667, 0.1306], ["C", 0.8333, 0.5, 0.1306], ["C", 0.0, 0.8333, 0.1306], ["C", 0.0, 0.3333, 0.1306], ["Si", 0.1667, 0.6667, 0.174], ["Si", 0.3333, 0.0, 0.174], ["Si", 0.1667, 0.1667, 0.174], ["Si", 0.3333, 0.5, 0.174], ["Si", 0.5, 0.8333, 0.174], ["Si", 0.5, 0.3333, 0.174], ["Si", 0.6667, 0.6667, 0.174], ["Si", 0.8333, 0.0, 0.174], ["Si", 0.6667, 0.1667, 0.174], ["Si", 0.8333, 0.5, 0.174], ["Si", 0.0, 0.8333, 0.174], ["Si", 0.0, 0.3333, 0.174], ["C", 1.0, 0.5, 0.1884], ["C", 0.1667, 0.8333, 0.1884], ["C", 0.0, 0.0, 0.1884], ["C", 0.1667, 0.3333, 0.1884], ["C", 0.3333, 0.6667, 0.1884], ["C", 0.3333, 0.1667, 0.1884], ["C", 0.5, 0.5, 0.1884], ["C", 0.6667, 0.8333, 0.1884], ["C", 0.5, 1.0, 0.1884], ["C", 0.6667, 0.3333, 0.1884], ["C", 0.8333, 0.6667, 0.1884], ["C", 0.8333, 0.1667, 0.1884], ["Si", 1.0, 0.5, 0.232], ["Si", 0.1667, 0.8333, 0.232], ["Si", 0.0, 0.0, 0.232], ["Si", 0.1667, 0.3333, 0.232], ["Si", 0.3333, 0.6667, 0.232], ["Si", 0.3333, 0.1667, 0.232], ["Si", 0.5, 0.5, 0.232], ["Si", 0.6667, 0.8333, 0.232], ["Si", 0.5, 1.0, 0.232], ["Si", 0.6667, 0.3333, 0.232], ["Si", 0.8333, 0.6667, 0.232], ["Si", 0.8333, 0.1667, 0.232], ["C", 0.1667, 0.6667, 0.2466], ["C", 0.3333, 0.0, 0.2466], ["C", 0.1667, 0.1667, 0.2466], ["C", 0.3333, 0.5, 0.2466], ["C", 0.5, 0.8333, 0.2466], ["C", 0.5, 0.3333, 0.2466], ["C", 0.6667, 0.6667, 0.2466], ["C", 0.8333, 0.0, 0.2466], ["C", 0.6667, 0.1667, 0.2466], ["C", 0.8333, 0.5, 0.2466], ["C", 0.0, 0.8333, 0.2466], ["C", 0.0, 0.3333, 0.2466], ["H", 0.1667, 0.6667, 0.2712], ["H", 0.3333, 0.0, 0.2712], ["H", 0.1667, 0.1667, 0.2712], ["H", 0.3333, 0.5, 0.2712], ["H", 0.5, 0.8333, 0.2712], ["H", 0.5, 0.3333, 0.2712], ["H", 0.6667, 0.6667, 0.2712], ["H", 0.8333, 0.0, 0.2712], ["H", 0.6667, 0.1667, 0.2712], ["H", 0.8333, 0.5, 0.2712], ["H", 0.0, 0.8333, 0.2712], ["H", 0.0, 0.3333, 0.2712], ["Zr", 0.2322, 0.5174, 0.6972], ["O", 0.0679, 0.7683, 0.9077], ["O", 0.7084, 0.2841, 0.8459], ["O", 0.3375, 0.501, 0.9033], ["O", 0.1745, 0.3288, 0.9625], ["Zr", 0.141, 0.9757, 0.6956], ["O", 0.3908, 0.6112, 0.7268], ["O", 0.5445, 0.6545, 0.798], ["Nb", 0.1747, 0.6872, 0.931], ["Zr", 0.8465, 0.9969, 0.6991], ["O", 0.325, 0.6763, 0.668], ["Zr", 0.5097, 0.1564, 0.8203], ["Zr", 0.5544, 0.7232, 0.7541], ["O", 0.1772, 0.0904, 0.7788], ["O", 0.6938, 0.854, 0.6696], ["O", 0.6769, 0.3144, 0.9617], ["O", 0.9264, 0.9125, 0.9065], ["O", 0.4571, 0.2525, 0.8517], ["Zr", 0.1066, 0.9206, 0.8034], ["O", 0.9592, 0.4682, 0.7901], ["Zr", 0.3921, 0.799, 0.8107], ["O", 0.3238, 0.1486, 0.6698], ["O", 0.8374, 0.6742, 0.9608], ["O", 0.6579, 0.9257, 0.9092], ["Zr", 0.8301, 0.6783, 0.9151], ["Nb", 0.6743, 0.9838, 0.8658], ["O", 0.6556, 0.1962, 0.9069], ["O", 0.1393, 0.9644, 0.8522], ["O", 0.902, 0.1809, 0.7254], ["O", 0.5661, 0.9087, 0.782], ["O", 0.4949, 0.3204, 0.9146], ["O", 0.8223, 0.6574, 0.6705], ["Zr", 0.4928, 0.6978, 0.9288], ["O", 0.3222, 0.6624, 0.9629], ["O", 0.7267, 0.5844, 0.8629], ["Nb", 0.141, 0.98, 0.8934], ["O", 0.4956, 0.3352, 0.7225], ["O", 0.1749, 0.8152, 0.9636], ["Zr", 0.7414, 0.0975, 0.7609], ["Nb", 0.493, 0.1489, 0.9324], ["O", 0.6515, 0.8176, 0.8509], ["O", 0.8294, 0.1638, 0.9631], ["Zr", 0.3172, 0.3392, 0.9306], ["O", 0.6815, 0.6501, 0.7369], ["O", 0.6651, 0.185, 0.7276], ["O", 0.1809, 0.3454, 0.6702], ["Zr", 0.5011, 0.1614, 0.6996], ["O", 0.0383, 0.7551, 0.7717], ["O", 0.0013, 0.5045, 0.9629], ["O", 0.0702, 0.4586, 0.7302], ["O", 0.8096, 0.4795, 0.91], ["O", 0.9711, 0.4358, 0.8559], ["O", 0.4955, 0.0171, 0.9628], ["O", 0.349, 0.1805, 0.9621], ["O", 0.2636, 0.3544, 0.7562], ["Zr", 0.1377, 0.4262, 0.7755], ["O", 0.9775, 0.0115, 0.9632], ["O", 0.4694, 0.267, 0.7863], ["O", 0.6995, 0.9164, 0.7342], ["O", 0.0117, 0.0188, 0.6664], ["O", 0.6717, 0.3349, 0.6725], ["Zr", 0.6375, 0.376, 0.8762], ["Zr", 0.6651, 0.5322, 0.7012], ["O", 0.1291, 0.3834, 0.8235], ["O", 0.8427, 0.1252, 0.8468], ["O", 0.3007, 0.6771, 0.8488], ["Nb", 0.8477, 0.0163, 0.9325], ["O", 0.899, 0.8498, 0.8139], ["O", 0.6701, 0.8496, 0.962], ["O", 0.7495, 0.5509, 0.7949], ["Nb", 0.8839, 0.2987, 0.8235], ["Nb", 0.8858, 0.5684, 0.7679], ["O", 0.5115, 0.509, 0.6703], ["O", 0.6419, 0.6637, 0.9125], ["O", 0.1502, 0.8292, 0.6695], ["O", 0.4994, 0.0183, 0.6698], ["O", 0.2737, 0.6376, 0.7829], ["O", 0.0813, 0.502, 0.9102], ["O", 0.8206, 0.4852, 0.7274], ["O", 0.3461, 0.7624, 0.9108], ["O", 0.3113, 0.0638, 0.7274], ["Zr", 0.1783, 0.4906, 0.8653], ["O", 0.3305, 0.0216, 0.9084], ["O", 0.9805, 0.9434, 0.7216], ["Zr", 0.7118, 0.6863, 0.8243], ["O", 0.9339, 0.2181, 0.7856], ["O", 0.0097, 0.4832, 0.6708], ["Nb", 0.3436, 0.2341, 0.7554], ["O", 0.3209, 0.9452, 0.8073], ["O", 0.4766, 0.5146, 0.961], ["Zr", 0.8679, 0.3441, 0.9297], ["O", 0.1823, 0.1664, 0.9036], ["O", 0.8382, 0.1705, 0.6696], ["O", 0.52, 0.9848, 0.8467], ["O", 0.6954, 0.2017, 0.7952], ["Zr", 0.8735, 0.3354, 0.7038], ["O", 0.9122, 0.1835, 0.9102]]}, "structure_after_r2scan": {"lattice_angstrom": [[9.228, 5.328, 0.0], [-9.228, 5.328, 0.0], [0.0, 0.0, 43.403]], "sites_fractional": [["Si", 0.0006, 0.4985, 0.6311], ["Si", 0.1644, 0.8308, 0.6312], ["Si", 0.003, 0.0031, 0.6282], ["Si", 0.1695, 0.3343, 0.6315], ["Si", 0.3335, 0.6677, 0.6315], ["Si", 0.3331, 0.1649, 0.6313], ["Si", 0.5004, 0.503, 0.6327], ["Si", 0.6725, 0.8378, 0.633], ["Si", 0.4999, 0.0012, 0.632], ["Si", 0.6682, 0.3361, 0.6321], ["Si", 0.8312, 0.666, 0.6322], ["Si", 0.8362, 0.1696, 0.6312], ["C", 0.1666, 0.6664, 0.6171], ["C", 0.3326, 0.9985, 0.6169], ["C", 0.1707, 0.1695, 0.6161], ["C", 0.3351, 0.5017, 0.6171], ["C", 0.5024, 0.8351, 0.6185], ["C", 0.5007, 0.3347, 0.6183], ["C", 0.6666, 0.6683, 0.6177], ["C", 0.8351, 0.0031, 0.6164], ["C", 0.6678, 0.169, 0.6178], ["C", 0.834, 0.5009, 0.6175], ["C", 0.9982, 0.8319, 0.6168], ["C", 0.0025, 0.3337, 0.6167], ["Si", 0.1666, 0.6665, 0.5736], ["Si", 0.3331, 0.9995, 0.5735], ["Si", 0.1678, 0.1677, 0.573], ["Si", 0.3338, 0.5004, 0.5736], ["Si", 0.5006, 0.8336, 0.5742], ["Si", 0.5001, 0.3336, 0.574], ["Si", 0.6664, 0.6671, 0.574], ["Si", 0.8331, 0.0004, 0.5732], ["Si", 0.6668, 0.1672, 0.5738], ["Si", 0.8331, 0.4999, 0.5737], ["Si", 0.9992, 0.8323, 0.5734], ["Si", 0.0005, 0.3331, 0.5734], ["C", 0.1667, 0.5, 0.559], ["C", 0.3333, 0.8333, 0.559], ["C", 0.1667, 1.0, 0.559], ["C", 0.3333, 0.3333, 0.559], ["C", 0.5, 0.6667, 0.559], ["C", 0.5, 0.1667, 0.559], ["C", 0.6667, 0.5, 0.559], ["C", 0.8333, 0.8333, 0.559], ["C", 0.6667, 1.0, 0.559], ["C", 0.8333, 0.3333, 0.559], ["C", 0.0, 0.6667, 0.559], ["C", 0.0, 0.1667, 0.559], ["Si", 0.1667, 0.5, 0.5154], ["Si", 0.3333, 0.8333, 0.5154], ["Si", 0.1667, 1.0, 0.5154], ["Si", 0.3333, 0.3333, 0.5154], ["Si", 0.5, 0.6667, 0.5154], ["Si", 0.5, 0.1667, 0.5154], ["Si", 0.6667, 0.5, 0.5154], ["Si", 0.8333, 0.8333, 0.5154], ["Si", 0.6667, 1.0, 0.5154], ["Si", 0.8333, 0.3333, 0.5154], ["Si", 0.0, 0.6667, 0.5154], ["Si", 0.0, 0.1667, 0.5154], ["C", 0.1667, 0.6667, 0.5008], ["C", 0.3333, 0.0, 0.5008], ["C", 0.1667, 0.1667, 0.5008], ["C", 0.3333, 0.5, 0.5008], ["C", 0.5, 0.8333, 0.5008], ["C", 0.5, 0.3333, 0.5008], ["C", 0.6667, 0.6667, 0.5008], ["C", 0.8333, 0.0, 0.5008], ["C", 0.6667, 0.1667, 0.5008], ["C", 0.8333, 0.5, 0.5008], ["C", 0.0, 0.8333, 0.5008], ["C", 0.0, 0.3333, 0.5008], ["Si", 0.1667, 0.6667, 0.4573], ["Si", 0.3333, 0.0, 0.4573], ["Si", 0.1667, 0.1667, 0.4573], ["Si", 0.3333, 0.5, 0.4573], ["Si", 0.5, 0.8333, 0.4573], ["Si", 0.5, 0.3333, 0.4573], ["Si", 0.6667, 0.6667, 0.4573], ["Si", 0.8333, 0.0, 0.4573], ["Si", 0.6667, 0.1667, 0.4573], ["Si", 0.8333, 0.5, 0.4573], ["Si", 0.0, 0.8333, 0.4573], ["Si", 0.0, 0.3333, 0.4573], ["C", 1.0, 0.5, 0.443], ["C", 0.1667, 0.8333, 0.443], ["C", 0.0, 0.0, 0.443], ["C", 0.1667, 0.3333, 0.443], ["C", 0.3333, 0.6667, 0.443], ["C", 0.3333, 0.1667, 0.443], ["C", 0.5, 0.5, 0.443], ["C", 0.6667, 0.8333, 0.443], ["C", 0.5, 1.0, 0.443], ["C", 0.6667, 0.3333, 0.443], ["C", 0.8333, 0.6667, 0.443], ["C", 0.8333, 0.1667, 0.443], ["Si", 1.0, 0.5, 0.3993], ["Si", 0.1667, 0.8333, 0.3993], ["Si", 0.0, 0.0, 0.3993], ["Si", 0.1667, 0.3333, 0.3993], ["Si", 0.3333, 0.6667, 0.3993], ["Si", 0.3333, 0.1667, 0.3993], ["Si", 0.5, 0.5, 0.3993], ["Si", 0.6667, 0.8333, 0.3993], ["Si", 0.5, 1.0, 0.3993], ["Si", 0.6667, 0.3333, 0.3993], ["Si", 0.8333, 0.6667, 0.3993], ["Si", 0.8333, 0.1667, 0.3993], ["C", 0.1667, 0.6667, 0.3848], ["C", 0.3333, 0.0, 0.3848], ["C", 0.1667, 0.1667, 0.3848], ["C", 0.3333, 0.5, 0.3848], ["C", 0.5, 0.8333, 0.3848], ["C", 0.5, 0.3333, 0.3848], ["C", 0.6667, 0.6667, 0.3848], ["C", 0.8333, 0.0, 0.3848], ["C", 0.6667, 0.1667, 0.3848], ["C", 0.8333, 0.5, 0.3848], ["C", 0.0, 0.8333, 0.3848], ["C", 0.0, 0.3333, 0.3848], ["H", 0.1667, 0.6667, 0.3602], ["H", 0.3333, 0.0, 0.3602], ["H", 0.1667, 0.1667, 0.3602], ["H", 0.3333, 0.5, 0.3602], ["H", 0.5, 0.8333, 0.3602], ["H", 0.5, 0.3333, 0.3602], ["H", 0.6667, 0.6667, 0.3602], ["H", 0.8333, 0.0, 0.3602], ["H", 0.6667, 0.1667, 0.3602], ["H", 0.8333, 0.5, 0.3602], ["H", 0.0, 0.8333, 0.3602], ["H", 0.0, 0.3333, 0.3602], ["Si", 0.9978, 0.499, 0.0006], ["Si", 0.1647, 0.8292, 0.0001], ["Si", 0.9957, 0.9994, 0.0005], ["Si", 0.1646, 0.3311, 0.9995], ["Si", 0.3274, 0.6628, 0.0005], ["Si", 0.3329, 0.1666, 0.0], ["Si", 0.4945, 0.5015, 0.9984], ["Si", 0.6653, 0.8339, 0.0006], ["Si", 0.497, 0.9994, 0.0005], ["Si", 0.6665, 0.3297, 0.9989], ["Si", 0.8311, 0.6656, 0.9984], ["Si", 0.8305, 0.1638, 0.0011], ["C", 0.1635, 0.6639, 0.0153], ["C", 0.3304, 0.9987, 0.0143], ["C", 0.1652, 0.1647, 0.0141], ["C", 0.3297, 0.4982, 0.0147], ["C", 0.4966, 0.8315, 0.0138], ["C", 0.5006, 0.3353, 0.0129], ["C", 0.6642, 0.6657, 0.0132], ["C", 0.8304, 0.9987, 0.0154], ["C", 0.6646, 0.1644, 0.0149], ["C", 0.8306, 0.4987, 0.0136], ["C", 0.9981, 0.8323, 0.0134], ["C", 0.9979, 0.3316, 0.0141], ["Si", 0.166, 0.6659, 0.0583], ["Si", 0.3326, 0.9998, 0.0579], ["Si", 0.1666, 0.1662, 0.0578], ["Si", 0.3326, 0.4995, 0.0579], ["Si", 0.4994, 0.833, 0.0578], ["Si", 0.5005, 0.3343, 0.0573], ["Si", 0.6661, 0.6661, 0.0574], ["Si", 0.8326, 0.9997, 0.0585], ["Si", 0.6663, 0.1663, 0.0581], ["Si", 0.8325, 0.4997, 0.0575], ["Si", 0.9996, 0.8331, 0.0575], ["Si", 0.9999, 0.3331, 0.0579], ["C", 0.1667, 0.5, 0.0724], ["C", 0.3333, 0.8333, 0.0724], ["C", 0.1667, 1.0, 0.0724], ["C", 0.3333, 0.3333, 0.0724], ["C", 0.5, 0.6667, 0.0724], ["C", 0.5, 0.1667, 0.0724], ["C", 0.6667, 0.5, 0.0724], ["C", 0.8333, 0.8333, 0.0724], ["C", 0.6667, 1.0, 0.0724], ["C", 0.8333, 0.3333, 0.0724], ["C", 0.0, 0.6667, 0.0724], ["C", 0.0, 0.1667, 0.0724], ["Si", 0.1667, 0.5, 0.116], ["Si", 0.3333, 0.8333, 0.116], ["Si", 0.1667, 1.0, 0.116], ["Si", 0.3333, 0.3333, 0.116], ["Si", 0.5, 0.6667, 0.116], ["Si", 0.5, 0.1667, 0.116], ["Si", 0.6667, 0.5, 0.116], ["Si", 0.8333, 0.8333, 0.116], ["Si", 0.6667, 1.0, 0.116], ["Si", 0.8333, 0.3333, 0.116], ["Si", 0.0, 0.6667, 0.116], ["Si", 0.0, 0.1667, 0.116], ["C", 0.1667, 0.6667, 0.1306], ["C", 0.3333, 0.0, 0.1306], ["C", 0.1667, 0.1667, 0.1306], ["C", 0.3333, 0.5, 0.1306], ["C", 0.5, 0.8333, 0.1306], ["C", 0.5, 0.3333, 0.1306], ["C", 0.6667, 0.6667, 0.1306], ["C", 0.8333, 0.0, 0.1306], ["C", 0.6667, 0.1667, 0.1306], ["C", 0.8333, 0.5, 0.1306], ["C", 0.0, 0.8333, 0.1306], ["C", 0.0, 0.3333, 0.1306], ["Si", 0.1667, 0.6667, 0.174], ["Si", 0.3333, 0.0, 0.174], ["Si", 0.1667, 0.1667, 0.174], ["Si", 0.3333, 0.5, 0.174], ["Si", 0.5, 0.8333, 0.174], ["Si", 0.5, 0.3333, 0.174], ["Si", 0.6667, 0.6667, 0.174], ["Si", 0.8333, 0.0, 0.174], ["Si", 0.6667, 0.1667, 0.174], ["Si", 0.8333, 0.5, 0.174], ["Si", 0.0, 0.8333, 0.174], ["Si", 0.0, 0.3333, 0.174], ["C", 1.0, 0.5, 0.1884], ["C", 0.1667, 0.8333, 0.1884], ["C", 0.0, 0.0, 0.1884], ["C", 0.1667, 0.3333, 0.1884], ["C", 0.3333, 0.6667, 0.1884], ["C", 0.3333, 0.1667, 0.1884], ["C", 0.5, 0.5, 0.1884], ["C", 0.6667, 0.8333, 0.1884], ["C", 0.5, 1.0, 0.1884], ["C", 0.6667, 0.3333, 0.1884], ["C", 0.8333, 0.6667, 0.1884], ["C", 0.8333, 0.1667, 0.1884], ["Si", 1.0, 0.5, 0.232], ["Si", 0.1667, 0.8333, 0.232], ["Si", 0.0, 0.0, 0.232], ["Si", 0.1667, 0.3333, 0.232], ["Si", 0.3333, 0.6667, 0.232], ["Si", 0.3333, 0.1667, 0.232], ["Si", 0.5, 0.5, 0.232], ["Si", 0.6667, 0.8333, 0.232], ["Si", 0.5, 1.0, 0.232], ["Si", 0.6667, 0.3333, 0.232], ["Si", 0.8333, 0.6667, 0.232], ["Si", 0.8333, 0.1667, 0.232], ["C", 0.1667, 0.6667, 0.2466], ["C", 0.3333, 0.0, 0.2466], ["C", 0.1667, 0.1667, 0.2466], ["C", 0.3333, 0.5, 0.2466], ["C", 0.5, 0.8333, 0.2466], ["C", 0.5, 0.3333, 0.2466], ["C", 0.6667, 0.6667, 0.2466], ["C", 0.8333, 0.0, 0.2466], ["C", 0.6667, 0.1667, 0.2466], ["C", 0.8333, 0.5, 0.2466], ["C", 0.0, 0.8333, 0.2466], ["C", 0.0, 0.3333, 0.2466], ["H", 0.1667, 0.6667, 0.2712], ["H", 0.3333, 0.0, 0.2712], ["H", 0.1667, 0.1667, 0.2712], ["H", 0.3333, 0.5, 0.2712], ["H", 0.5, 0.8333, 0.2712], ["H", 0.5, 0.3333, 0.2712], ["H", 0.6667, 0.6667, 0.2712], ["H", 0.8333, 0.0, 0.2712], ["H", 0.6667, 0.1667, 0.2712], ["H", 0.8333, 0.5, 0.2712], ["H", 0.0, 0.8333, 0.2712], ["H", 0.0, 0.3333, 0.2712], ["Zr", 0.2893, 0.5069, 0.6983], ["O", 0.0587, 0.7574, 0.9077], ["O", 0.7178, 0.2882, 0.8462], ["O", 0.3346, 0.4971, 0.9034], ["O", 0.1699, 0.3254, 0.9621], ["Zr", 0.1536, 0.9795, 0.6951], ["O", 0.4599, 0.6186, 0.7262], ["O", 0.5665, 0.6784, 0.8023], ["Nb", 0.1602, 0.673, 0.9315], ["Zr", 0.8627, 0.0091, 0.6979], ["O", 0.3258, 0.6589, 0.6693], ["Zr", 0.5221, 0.1525, 0.8198], ["Zr", 0.601, 0.7349, 0.7565], ["O", 0.1886, 0.0922, 0.7794], ["O", 0.7006, 0.8583, 0.6701], ["O", 0.6722, 0.3086, 0.9612], ["O", 0.9186, 0.9043, 0.9073], ["O", 0.4608, 0.2468, 0.8498], ["Zr", 0.1214, 0.9196, 0.8035], ["O", 0.962, 0.4728, 0.7828], ["Zr", 0.4109, 0.7949, 0.809], ["O", 0.3284, 0.1511, 0.6696], ["O", 0.8326, 0.668, 0.9608], ["O", 0.6448, 0.9143, 0.9098], ["Zr", 0.822, 0.6687, 0.9152], ["Nb", 0.7072, 0.0127, 0.8682], ["O", 0.6464, 0.1887, 0.906], ["O", 0.1413, 0.9583, 0.8535], ["O", 0.9204, 0.191, 0.7252], ["O", 0.5797, 0.9132, 0.7792], ["O", 0.4884, 0.3131, 0.9137], ["O", 0.8147, 0.6522, 0.6699], ["Zr", 0.4847, 0.6935, 0.9278], ["O", 0.319, 0.6606, 0.9624], ["O", 0.7299, 0.5821, 0.8657], ["Nb", 0.1355, 0.9726, 0.8945], ["O", 0.5033, 0.3388, 0.7221], ["O", 0.1694, 0.8102, 0.9629], ["Zr", 0.7567, 0.1055, 0.7601], ["Nb", 0.4869, 0.1429, 0.9331], ["O", 0.712, 0.8578, 0.8541], ["O", 0.8305, 0.159, 0.9625], ["Zr", 0.3146, 0.3364, 0.9308], ["O", 0.7299, 0.6483, 0.7421], ["O", 0.6777, 0.1847, 0.7261], ["O", 0.1798, 0.3387, 0.6694], ["Zr", 0.5143, 0.164, 0.6993], ["O", 0.0422, 0.7598, 0.77], ["O", 0.9992, 0.4992, 0.9624], ["O", 0.1126, 0.4691, 0.7253], ["O", 0.8045, 0.4697, 0.9104], ["O", 0.9865, 0.4791, 0.8497], ["O", 0.4929, 0.0113, 0.9626], ["O", 0.3471, 0.1772, 0.9619], ["O", 0.2714, 0.3555, 0.7521], ["Zr", 0.1409, 0.4268, 0.7723], ["O", 0.9737, 0.0051, 0.9631], ["O", 0.4805, 0.2642, 0.785], ["O", 0.7318, 0.9226, 0.7352], ["O", 0.0167, 0.0151, 0.6658], ["O", 0.6655, 0.3391, 0.6715], ["Zr", 0.6337, 0.3683, 0.8762], ["Zr", 0.669, 0.5316, 0.7016], ["O", 0.1301, 0.3921, 0.8229], ["O", 0.8692, 0.1567, 0.8459], ["O", 0.3283, 0.6772, 0.8475], ["Nb", 0.8331, 0.9984, 0.9338], ["O", 0.9144, 0.8508, 0.8134], ["O", 0.6684, 0.8454, 0.9623], ["O", 0.7599, 0.555, 0.7989], ["Nb", 0.8965, 0.3189, 0.8217], ["Nb", 0.8773, 0.5811, 0.7661], ["O", 0.5007, 0.5067, 0.6711], ["O", 0.636, 0.6607, 0.9125], ["O", 0.1527, 0.8289, 0.669], ["O", 0.5, 0.0172, 0.6696], ["O", 0.287, 0.6341, 0.7813], ["O", 0.0666, 0.4851, 0.909], ["O", 0.8311, 0.4849, 0.725], ["O", 0.3243, 0.7429, 0.909], ["O", 0.3247, 0.0675, 0.7274], ["Zr", 0.1787, 0.5004, 0.8638], ["O", 0.3248, 0.013, 0.9094], ["O", 0.0007, 0.962, 0.7213], ["Zr", 0.7307, 0.6975, 0.8283], ["O", 0.9472, 0.2279, 0.7846], ["O", 0.9941, 0.4837, 0.6684], ["Nb", 0.3508, 0.2322, 0.7551], ["O", 0.3334, 0.9404, 0.8076], ["O", 0.4739, 0.5091, 0.9607], ["Zr", 0.8606, 0.3333, 0.9295], ["O", 0.177, 0.1591, 0.9043], ["O", 0.8434, 0.1742, 0.6694], ["O", 0.5506, 0.9889, 0.8449], ["O", 0.7084, 0.2111, 0.794], ["Zr", 0.8999, 0.3509, 0.7031], ["O", 0.8785, 0.1555, 0.9068]]}, "definitions": "The barrier for holes is the channel's valence edge less the insulator's, and that for electrons is the insulator's conduction edge less the channel's. By our own rule, the glass's valence edge passes over one filled level for every 20 anions, which in oxides usually puts it 0.2 to 0.7 eV under the highest, and with nitrogen can put it further. Its conduction edge passes over up to as many empty levels that are spread over fewer than ten atoms.", "run_times": ["r²SCAN and HSE06 on the channel's crystal (8 atoms): 8 s on 16 vCPUs (Intel Xeon).", "melt, quench and vibrations of the glass with PET-MAD, 6 runs (104 atoms): 1,535 to 2,185 s each on 4 vCPUs (AMD EPYC).", "r²SCAN relaxation of the glass in the DFT code, 6 runs (104 atoms): 171 to 678 s each on 16 vCPUs (AMD EPYC, Intel Xeon).", "levels of the glass in the DFT code, once with HSE06 and twice with dielectric-dependent PBE0, 6 runs (104 atoms): 225 to 460 s each on 16 vCPUs (AMD EPYC, Intel Xeon).", "melt and quench of the insulator on the channel with PET-MAD, 10 runs (265 atoms): 949 to 1,619 s each on 16 vCPUs (AMD EPYC).", "r²SCAN relaxation of the stack in the DFT code, 10 runs (361 atoms): 207 to 441 s each on 16 vCPUs (AMD EPYC, Intel Xeon)."]}